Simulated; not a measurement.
{"formula": "NiRhPtZn", "space_group": "I-4m2", "property": "magnetic moments under pressure", "method": {"name": "r²SCAN, from cells of slightly less and more volume with the shape and atoms relaxed, at 0 K", "program": "dft", "known_error": "In our tests of r²SCAN on three strongly magnetic metals, the net moment's fall with pressure was within 12% of the measured one in two of them, but three times too small in YFe₂, and in 29 crystals whose d ln m/d ln V was 1 or more, another meta-GGA found no magnetic order in half, and typically differed by a factor of two in the rest."}, "notes": ["The values leave out spin–orbit coupling.", "The remaining notes are on the crystal's structure and ground state.", "r²SCAN can give a metal moments that are too large, or that the real one lacks, and can choose the wrong order."], "structure": {"cell": {"a": 3.946, "c": 6.821}, "sites": [["Ni", "2a", 0, 0, 0], ["Rh", "2c", 0, 0.5, 0.25], ["Pt", "2d", 0, 0.5, 0.75], ["Zn", "2b", 0, 0, 0.5]], "relaxed_in": "r²SCAN", "starting_structure": "a calculated one from the Alexandria database"}, "values": {"log_moment_slope_with_log_volume": 0.7, "hydrostatic_bulk_modulus_GPa": 212}, "ground_state": {"method": "r²SCAN", "program": "dft", "energy_above_hull_meV_per_atom": 42, "magnetic_order": "ferromagnetic"}, "notes_on_the_results": {"notes": ["With 2% less and more volume (steps of 0.02 in ln V), and the shape and atoms relaxed, in the same magnetic order, the pressure changes by +4.46 and −4.03 GPa, which is a bulk modulus of 212 GPa. Each 1% of volume changes a by 0.28% and c by 0.43%.", "The integral of the spin density's size, which is 0.52 μB per atom, changes by −1.42% when squeezed and by +1.39% when stretched, so d ln m/d ln V is 0.70. The net moment changes by −0.020 and +0.020 μB per formula unit."]}, "run_times": {"this_property": ["r²SCAN relaxation in a fixed cell, 7 runs (4 atoms, 4,000 k-points, spin-polarised, 1 step): 16 to 29 s each on 16 vCPUs, summing to 2.7 min."]}}